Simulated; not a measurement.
{"formula": "AlCrIrO6", "space_group": "P4_2nm", "property": "magnetic ground state among collinear orders", "method": {"name": "r²SCAN+U (U = 1 eV on Cr)", "program": "dft", "known_error": "On oxides and halides with a U in our tests, it told rightly whether a magnet has a net moment or is an antiferromagnet in 158 of 184, missed measured ordered moments by 0.3 μB on average, and gave an order to 10 of 11 that really have none. Its competing phases and elements may have used any of our builds. Put on one zero, their energies agreed within 0.13 meV per atom in nine of ten, but about one magnetic run in fifty ended in another state."}, "notes": ["The moments are spins alone, and a site's is that within a sphere whose radius is about 0.4 of its atom's shortest bond. That holds only a third to three quarters of a 4d or 5d ion's spin.", "A label such as O1 counts that element's sites, in the structure's order.", "The values with spin–orbit coupling rest on a further run, with no atom moved and the spins started along c. All the others leave it out.", "With spin–orbit coupling a gap in r²SCAN+U is usually too narrow, so it needn't be nearer the real one than the gap without.", "The magnetic orders were compared without spin–orbit coupling, which is strong on Ir, and can change which is lowest."], "caution": "Some of these results are doubtful; see the notes after them.", "values": {"magnetic_order": "antiferromagnetic", "kind_of_order_is_decided_in_this_method": true, "net_moment_μB_per_formula_unit": 0.0, "site_moments_μB": {"Cr": [2.09, -2.09], "Ir": [0.31, -0.31], "O1": [0.14, -0.14], "O2": [0.09, -0.09], "O3": [0.11, -0.11]}, "with_spin_orbit": {"sizes_of_spin_moments_μB": {"Cr": 2.08, "Ir": 0.26}}, "without_it_on_the_same_k_points": {"sizes_of_spin_moments_μB": {"Cr": 2.09, "Ir": 0.31}}, "list_of_orders": [{"order": "the ground state's order (spins opposed in all of the Cr–Cr pairs at 4.43 Å and half at 5.44 Å)", "energy_meV_per_magnetic_atom": -120}, {"order": "spins opposed in none of the Cr–Cr pairs at 4.43 Å and all at 5.44 Å", "energy_meV_per_magnetic_atom": -47}, {"order": "spins opposed in half of the Cr–Cr pairs at 4.43 Å and half at 5.44 Å", "energy_meV_per_magnetic_atom": -42}, {"order": "spins opposed in none of the Cr–Cr pairs at 4.43 Å and half at 5.44 Å", "energy_meV_per_magnetic_atom": -22}, {"order": "parallel spins", "energy_meV_per_magnetic_atom": 0}]}, "structure": {"cell": {"a": 4.436, "c": 8.898}, "sites": [["Al", "2a", 0, 0, 0], ["Cr", "2a", 0, 0, 0.3324], ["Ir", "2a", 0, 0, 0.6674], ["O", "4c", 0.1949, 0.1949, 0.8372], ["O", "4c", 0.196, 0.196, 0.1636], ["O", "4c", 0.1998, 0.1998, 0.498]], "relaxed_in": "r²SCAN+U (U = 1 eV on Cr)", "starting_structure": "a calculated one from the Alexandria database"}, "ground_state": {"method": "r²SCAN+U", "program": "dft", "energy_above_hull_meV_per_atom": 15}, "notes_on_the_results": {"notes": ["By their coarse meshes of k-points, the list's energies can be several meV off.", "Spins are opposed in all of the Cr–Cr pairs at 4.44 Å and in half at 5.44 Å. The spins form (111) layers 1.5 Å apart, two up and two down.", "This is the lowest state found from 21 collinear starts. The list's distances and energies, per Cr, are from rougher runs with fewer k-points, on the structure relaxed from parallel spins. With the two compared states relaxed and with the full k-points, this state lies 122 meV per Cr below parallel spins. The list leaves out further states, from −76 up.", "The electrons with a U may settle in several states, and this is the lowest that a search found in this cell.", "The crystal has moments on Ir, which has no U, and in our tests on such compounds so narrow a gap in r²SCAN+U was typically a seventh of HSE06's."]}}